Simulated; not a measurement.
{"formula": "Ca4PrO(BO3)3", "space_group": "Cm", "property": "refractive index and optical absorption", "method": {"name": "r²SCAN by independent particles, moved to HSE06's gap, without excitons, local fields, phonons or spin–orbit coupling", "program": "our DFT code"}, "notes": ["The 4f electrons of Pr are held in the core, so every transition from or to them is missing, and the real crystal can absorb light below these onsets.", "The onsets share the error of HSE06's gap. In our tests on 19 crystals other than halides to which it gave over 6 eV, HSE06 missed the measured gap, mostly an edge of absorption, by 0.65 eV on average, and was usually too narrow.", "The remaining notes are on the crystal's structure and ground state.", "Pr is calculated as trivalent, with its 4f electrons held in the core, so their moment and levels are left out. Its PAW file is pslibrary's, regenerated with an added f projector that was set by agreement with VASP.", "Pr's filled 4f level can really lie above the anions' bands, and narrow the gap greatly.", "The gap in r²SCAN is usually too narrow, unless a real 4f level lies inside it."], "structure": {"cell": {"a": 8.139, "b": 16.001, "c": 3.617, "beta": 101.4}, "sites": [["Ca", "4b", 0, 0.1139, 0], ["Ca", "4b", 0.1275, 0.3184, 0.336], ["Pr", "2a", 0.3548, 0, 0.6662], ["B", "2a", 0.7399, 0, 0.3753], ["B", "4b", 0.3122, 0.1953, 0.7572], ["O", "2a", 0.1744, 0, 0.0841], ["O", "2a", 0.5671, 0, 0.277], ["O", "4b", 0.1587, 0.8308, 0.5583], ["O", "4b", 0.325, 0.4251, 0.4242], ["O", "4b", 0.3237, 0.27, 0.9473], ["O", "4b", 0.4537, 0.1467, 0.7606]], "relaxed_in": "r²SCAN", "starting_structure": "a measured one from the Crystallography Open Database"}, "values": {"refractive_index_at_long_wavelengths": 1.72, "electronic_permittivity": 2.96, "refractive_index_at_589_nm": 1.74, "refractive_index_at_589_nm_by_polarisation": {"at 17° from c": 1.72, "along b": 1.74, "at 29° from a": 1.75}, "birefringence_at_long_wavelengths": 0.028, "birefringence_at_589_nm": 0.029, "abbe_number": 56, "onset_of_direct_absorption_at_1_per_μm_eV": 6.69, "onset_above_band_gap_eV": 0.6, "onset_of_direct_absorption_at_10_per_μm_eV": 7.03, "direct_absorption_at_589_nm_per_μm": 0, "efficiency_of_an_ideal_solar_cell_0.5_μm_thick_by_direct_absorption_percent": 0.0}, "ground_state": {"method": "r²SCAN", "program": "our DFT code", "energy_above_hull_meV_per_atom": 0, "magnetic_order_without_4f_moments": "none"}, "notes_on_the_results": {"notes": ["Every transition is moved up by 1.09 eV, which makes the least direct gap 6.08 eV, as in HSE06. That is also its band gap.", "The transition across r²SCAN's least direct gap, at Γ, is weak: its Kane energy 2|p|²/m is 0.03 eV, as a mean over polarisations. The first transition at that point whose mean Kane energy is 1 eV or more lies 0.90 eV higher.", "Direct absorption that is under 1 per μm, but can still matter in a thick piece, begins at the least direct gap of 6.08 eV.", "Some polarisation reaches 1 per μm at 6.65 eV, and at 6.97 eV all of them do, a spread of 0.31 eV. The first polarisation lies at 8° from c and the last along b, 90° apart.", "Up to 13 eV, the mean ε₂, smoothed, has peaks of 4.2 at 9.5 eV and 3.7 at 11.7 eV."], "on_the_method": {"known_error": "We have no test with 4f electrons held in the core, and in our tests on 54 other crystals with direct gaps over 1.2 eV, it missed the refractive index measured below the gap by 3% on average."}}, "run_times": {"this_property": ["Our DFT code, HSE06 single point with band energies (18 atoms, 24 k-points, bands at 4 k-points): 77 s on 16 vCPUs (AMD EPYC).", "Our DFT code, r²SCAN single point with independent-particle optics, 2 runs (18 atoms, 81 k-points): 39 s (1 k-point for the optics, 58 empty bands) and 10 min (77 empty bands) on 4 vCPUs (AMD EPYC).", "Together these used 64 vCPU-minutes."]}}